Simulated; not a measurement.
{"formula": "HoGa2", "space_group": "P6/mmm", "property": "optical response and colour of a metal", "method": {"name": "r²SCAN", "program": "our DFT code", "known_error": "In our tests on 21 metals, its reflectance near 633 nm missed the measured one by 4 percentage points in the median, but by 19 to 28 in copper, TiN and AuAl₂, and in an earlier test by 38 in VN."}, "notes": ["The spectrum is that of independent particles, without local fields or spin–orbit coupling. The free electrons' damping isn't calculated, but taken as 0.1 eV. The transitions between bands are smeared by 0.1 eV, and their lifetimes, which would smooth peaks and dips, are left out.", "A reflectance is a flat surface's at normal incidence, and the colour is that of its mirror reflection in daylight. They and ε are means over polarisations. The film is free-standing and has that mean ε, and the sunlight is AM1.5G. The sphere is far smaller than the wavelength, and a value for a range is a mean over photon energy. The dip is the lowest clear local minimum from 390 to 750 nm, and its place is only rough.", "The 4f electrons of Ho are held in the core, so every transition from or to them is missing.", "The lowest plasmon is taken as the first energy at which ε₁ rises through zero with an ε₂ under 2, or under 5 if that zero is sharp. The strongest peak of energy loss can lie far higher. Over 8 eV ε₁ often grazes zero, so the plasmon can be many eV wide, and another zero could have counted. Its energy hasn't been tested against measurement.", "The remaining notes are on the crystal's structure and ground state.", "Ho is calculated as trivalent, with its 4f electrons held in the core, so their moment and levels are left out. Its PAW file is pslibrary's, regenerated with an added f projector that was set by agreement with VASP."], "caution": "The crystal's structure or ground state is in some doubt; see the notes after the results.", "structure": {"cell": {"a": 4.16, "c": 4.078}, "sites": [["Ho", "1a", 0, 0, 0], ["Ga", "2d", "1/3", "2/3", 0.5]], "relaxed_in": "r²SCAN", "starting_structure": "a measured one from the Crystallography Open Database"}, "values": {"unscreened_plasma_energy_of_free_electrons_eV": 4.96, "least_unscreened_plasma_energy_over_polarisations_eV": 4.36, "polarisation_of_plasmon_and_onset": "across c", "lowest_plasmon_eV": 14.32, "interband_onset_eV": null, "reflectance_percent": {"450 nm": 43, "550 nm": 46, "633 nm": 52, "650 nm": 53}, "permittivity_at_633_nm": {"ε1": 5.5, "ε2": 15}, "dip_in_reflectance": {"wavelength_nm": 440, "reflectance_percent": 43}, "interband_ε2": {"0.5 eV": 9.8, "0.75 eV": 8.5, "1 eV": 6.9, "1.25 eV": 9.7, "1.5 eV": 15, "2 eV": 15, "3 eV": 14, "5 eV": 10}, "colour_CIELAB": {"L*": 74, "a*": 2, "b*": 4, "C*": 4}, "sunlight_absorbed_by_an_opaque_piece_percent": 50, "daylight_through_a_10_nm_film_percent": 27, "width_of_hyperbolic_range_eV": 0.0, "absorption_of_a_small_sphere_in_water_um2_per_um3": {"400 to 700 nm": 13, "700 to 1350 nm": 7.4}, "mean_interband_ε2_from_800_to_2500_nm": 9.6}, "ground_state": {"method": "r²SCAN", "program": "our DFT code", "energy_above_hull_meV_per_atom": 0, "magnetic_order_without_4f_moments": "none"}, "notes_on_the_results": {"notes": ["The free electrons' plasma energy is 4.96 eV (5.2 across c and 4.4 along c). The plasmon is given for light polarised across c, where the crystal conducts best. That polarisation's ε₁ first rises through zero at 1.06 eV, but with an ε₂ of 8.7 that is too damped to count as a plasmon. The lowest zero that is sharp, or has little loss, is the plasmon at 14.32 eV.", "Up to 8 eV, the mean ε₂ of the transitions between bands has local peaks of 22 at 1.7 eV and 18 at 3.7 eV. For light polarised across c, the ε₂ of the transitions between bands is already over 1 at 0.3 eV, the lowest energy that is looked at, so no onset is given. A clear window, in which it stays under 1 just above the plasmon, is looked for only where the plasmon lies under 5 eV.", "At 633 nm, by axis, ε is −3.2 + 16i across c and 23 + 11i along c. Depending on the polarisation, it reflects 55% across c and 46% along c, a contrast of 9 points.", "Between 0.5 and 5 eV, a small sphere of it in water absorbs with its most prominent peak at 1.03 eV, where its cross-section for each volume is 12 μm² per μm³ and ε is −1.8 + 8.7i for the polarisation that absorbs most. By 5 eV that cross-section has risen further, to 51. The sphere's plasmon needs ε₁ near −3.5 and a small ε₂.", "From 5.80 eV to 6.71 eV, ε₁ is negative for one polarisation and positive for another, and that is the widest of several such stretches. But to count as hyperbolic it has to be larger in size than ε₂ in both, and no such range is 0.05 eV wide. Within that stretch it comes nearest at 6.12 eV, where ε is −5.1 + 6.7i across c and 0.77 + 7.1i along c.", "The remaining notes are on the crystal's structure and ground state.", "Learned potentials relaxed some other structures of this formula and put them higher, and DFT didn't calculate them, so one may still be lower."]}, "run_times": {"this_property": ["Our DFT code, r²SCAN single point with independent-particle optics (3 atoms, 11×11×11 k-mesh, 24 empty bands): 4.9 min on 4 vCPUs (AMD EPYC)."]}}